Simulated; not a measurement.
{"formula": "Ca2Rh2Cu", "space_group": "Immm", "property": "magnetic ground state among collinear orders", "method": {"name": "r²SCAN", "program": "dft", "known_error": "On metals with no moment on V to Ni or in an f shell in our tests, it told rightly whether a magnet has a net moment or is an antiferromagnet in 4 of 7, gave moments to 7 of 18 that have no magnetic order, and made weak magnets' moments several times too large. Its competing phases and elements may have used any of our builds. Put on one zero, their energies agreed within 0.13 meV per atom in nine of ten, but about one magnetic run in fifty ended in another state."}, "notes": ["The moments are spins alone, and a site's is that within a sphere whose radius is about 0.4 of its atom's shortest bond."], "caution": "Some of these results are doubtful; see the notes after them.", "structure": {"cell": {"a": 4.325, "b": 5.201, "c": 8.805}, "sites": [["Ca", "4i", 0, 0, 0.3032], ["Rh", "4g", 0, 0.2558, 0], ["Cu", "2b", 0, 0.5, 0.5]], "relaxed_in": "r²SCAN", "starting_structure": "a calculated one from the Alexandria database"}, "values": {"magnetic_order": "antiferromagnetic", "kind_of_order_is_decided_in_this_method": true, "net_moment_μB_per_formula_unit": 0.0, "site_moments_μB": {"Rh": [0.44, -0.44]}, "list_of_orders": [{"order": "the ground state's order (spins opposed in all of the Rh–Rh pairs at 4.33 Å and half at 4.91 Å)", "energy_meV_per_magnetic_atom": -3.9}, {"order": "spins opposed in none of the Rh–Rh pairs at 4.33 Å and all at 4.91 Å", "energy_meV_per_magnetic_atom": -1.0}, {"order": "parallel spins", "energy_meV_per_magnetic_atom": 0}, {"order": "no moments", "energy_meV_per_magnetic_atom": 13.0}]}, "ground_state": {"method": "r²SCAN", "program": "dft", "energy_above_hull_meV_per_atom": 32}, "notes_on_the_results": {"notes": ["By their coarse meshes of k-points, the list's energies can be several meV off.", "Spins are parallel out to 2.66 Å, and opposed in all of the Rh–Rh pairs at 4.33 Å and in half at 4.91 Å. The spins form alternating (101) layers, 3.9 Å apart. DFT often gives a metal weak moments that the real one lacks, so this one's may not be real.", "This is the lowest state found from 11 collinear starts. The list's distances and energies, per Rh, are from rougher runs with fewer k-points, on the structure relaxed from parallel spins. With the full k-points, and relaxed only where that promised a gain, this state lies 7.1 meV per Rh below parallel spins. Relaxing this order promised next to no gain, so its structure is the one to which the parallel start relaxed.", "The ground state leaves out spin–orbit coupling, which is strong on Rh, and can change or remove the moments, and with them the order and any gap."]}}